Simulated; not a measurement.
{"formula": "NaBa4Bi3O12", "space_group": "Im-3m", "property": "Seebeck coefficient against doping and temperature", "of": {"carriers": "holes"}, "method": {"name": "Boltzmann equation at a constant relaxation time, on HSE06's bands with spin–orbit coupling", "program": "The DFT code and BoltzTraP2 26.3.1", "known_error": "In our only tests with gaps over 1 eV in r²SCAN, on three oxides and TiCoSb, whose gaps reach 2.2 eV, it fell short of all 14 measured coefficients, typically by a third. Our tests had bands that were fitted to HSE06's levels at fewer k-points."}, "notes": ["Each mass is that of one parabolic band with as many holes and the same conductivity or Seebeck coefficient.", "While one sign of carrier conducts, the coefficient depends on how the relaxation time changes with energy, and not on its length. The second set of values has scattering in proportion to the density of states, which in doped crystals missed measurements by more, nearly always falling short, and sometimes had the wrong sign.", "Doping only moves the Fermi level in the static crystal's bands, which is crude at 10²¹ per cm³. Phonon drag and polarons are left out, and whether the crystal can be so doped or so heated isn't calculated.", "The remaining notes are on the crystal's structure and ground state.", "The gap in r²SCAN is typically 20 to 30% too narrow, by our tests."], "caution": "Some of these results are doubtful; see the notes after them.", "values": {"net_doping_per_cm3": [1e+18, 1e+19, 1e+20, 1e+21], "seebeck_coefficient_microvolt_per_K": {"300 K": [797, 599, 400, 201], "600 K": [847, 648, 450, 251], "900 K": [872, 674, 475, 276]}, "seebeck_coefficient_with_scattering_by_density_of_states_microvolt_per_K": {"300 K": [788, 590, 392, 198], "600 K": [848, 650, 452, 254], "900 K": [874, 676, 478, 279]}, "conductivity_over_relaxation_time_1e18_per_ohm_m_s": {"300 K": [0.01, 0.1, 1.0, 9.8], "600 K": [0.008, 0.08, 0.79, 7.7], "900 K": [0.0066, 0.066, 0.66, 6.4]}, "fermi_level_below_the_valence_band_top_eV": {"300 K": [-0.18, -0.13, -0.07, 0.0], "600 K": [-0.42, -0.3, -0.18, -0.05], "900 K": [-0.66, -0.48, -0.3, -0.12]}, "conductivity_mass_in_electron_masses": {"300 K": [2.7, 2.7, 2.7, 2.9], "600 K": [3.5, 3.5, 3.5, 3.7], "900 K": [4.3, 4.3, 4.3, 4.4]}, "seebeck_mass_in_electron_masses": {"300 K": [11, 10, 10, 9.7], "600 K": [7.7, 7.7, 7.7, 7.4], "900 K": [6.3, 6.3, 6.2, 6.0]}, "highest_power_factor_over_relaxation_time_1e10_W_per_m_K2_s": {"300 K": 40, "600 K": 48, "900 K": 49}, "doping_at_that_power_factor_per_cm3": {"300 K": 1e+21, "600 K": 1e+21, "900 K": 1e+21}, "seebeck_coefficient_at_that_power_factor_microvolt_per_K": {"300 K": 201, "600 K": 251, "900 K": 276}, "gap_of_these_bands_eV": 2.13}, "structure": {"cell": {"a": 8.559}, "sites": [["Na", "2a", 0, 0, 0], ["Ba", "8c", 0.25, 0.25, 0.25], ["Bi", "6b", 0, 0.5, 0.5], ["O", "12d", 0.25, 0, 0.5], ["O", "12e", 0.2663, 0, 0]], "relaxed_in": "r²SCAN", "starting_structure": "a calculated one from the Materials Project"}, "ground_state": {"method": "r²SCAN", "program": "dft", "energy_above_hull_meV_per_atom": 0, "magnetic_order": "none"}, "notes_on_the_results": {"notes": ["HSE06's levels were calculated at every k-point. A rough fit to them, from r²SCAN's bands, served only to choose the first of those k-points.", "The bands have a gap of 2.13 eV, against a gap of 1.15 eV in r²SCAN with spin–orbit coupling.", "Within 0.3 eV of their top, the valence bands have maxima at H (one valley, shared by 2 bands), at N (one valley, 0.01 eV lower), at Γ (one valley, 0.01 eV lower), at H (one valley, 0.02 eV lower) and further off at other points. Valleys with a barrier of under 15 meV between them count as one. Where two bands cross, the interpolation can make the crossing look like a valley.", "The sums count the calculated bands' states within 1.2 eV of the band edges, with BoltzTraP2's limit on the Fermi function's argument (fd._FD_XMAX) set to 60. For the second set, our script finds the mean squared velocity at each energy in bins of 0.005 meV, on up to eight randomly shifted k-meshes.", "BoltzTraP2 interpolated the bands from 94 k-points that symmetry leaves distinct, and misses further points near the edges by about 1 meV. As a check, the sums were repeated with those further points in the interpolation, with other random shifts. That changes the given tables of Seebeck coefficients and conductivities by 1% or less, with a coefficient's size taken as at least 86 μV/K and at most 500.", "The highest power factor is sought among the dopings of 10¹⁷ to 10²¹ per cm³ that give the coefficient the carriers' own sign, and leave the Fermi level within 0.5 eV of the gap. At 300, 600 and 900 K it is still rising at one of those limits."]}, "run_times": {"this_property": ["r²SCAN+SOC single point with band energies, 6 runs (20 atoms, 3×3×3 k-mesh): from 8 s (bands at 8 k-points) to 30 s (bands at 57 k-points) on 16 vCPUs (AMD EPYC), summing to 92 s.", "Gaussian-process model of a hybrid's correction to the bands, 5 runs: 1 to 3 s each on 4 vCPUs (AMD EPYC), summing to 10 s.", "HSE06+SOC single point with band energies, 9 runs (20 atoms, 3×3×3 k-mesh, bands at 6 k-points, light settings): 56 to 76 s each on 32 vCPUs (AMD EPYC), summing to 9.8 min.", "HSE06+SOC single point with band energies, 5 runs (20 atoms, 3×3×3 k-mesh, light settings): from 71 s (bands at 4 k-points) to 11 min (bands at 35 k-points) on 32 vCPUs (Intel Xeon), summing to 34 min.", "BoltzTraP2, band interpolation and Boltzmann transport, 2 runs (20 atoms, 19 bands): 17 s (94 irreducible k-points) and 23 s (118 irreducible k-points) on 4 vCPUs (Intel Xeon).", "BoltzTraP2, band interpolation and search for valleys (20 atoms, 19 bands, 94 irreducible k-points): 2 s on 4 vCPUs (Intel Xeon).", "Together these used 24 vCPU-hours."]}}